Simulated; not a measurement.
{"formula": "Ba4PdSn", "space_group": "C2/c", "property": "electric field gradients and quadrupole couplings", "method": {"name": "r²SCAN", "program": "our DFT code", "known_error": "In our tests on 74 crystals, none a known magnet or with a U, 83 quadrupole couplings lay typically 10% from the measured ones, but small ones can be far off, and in four salts with nearly degenerate d orbitals Fe's Mössbauer splittings were mostly 1.6 to 3 times too large."}, "notes": ["The gradients are for atoms at rest. Vzz is the tensor's principal value of largest size. A coupling is the size of eQVzz/h, for the isotope's tabulated quadrupole moment Q (Stone, IAEA, INDC(NDS)-0833, 2021). A site's number counts its element's sites in the structure's order.", "Spin–orbit coupling is left out, which can move the gradients at and beside Sn. In our tests it moved some heavy elements' by next to nothing, and Bi's in Bi₂Se₃ by over half.", "The gradient at Pd is what is left of large parts that cancel. In our repeats of gradients over 0.3 × 10²¹ V/m² that passed our other checks, our DFT code's and VASP's sizes differed by over a quarter at 3 of 36 sites of Pd and 12 of 55 of Pt.", "The gradients are those of the magnetic state, whose order, uneven filling of the orbitals or slight distortion can give a site a gradient or an asymmetry that the structure's symmetry forbids. Where it makes a site's atoms differ, the largest is given. An NQR line leaves out the hyperfine field of that order, which would split it."], "caution": "Some of these results are doubtful; see the notes after them.", "values": {"sites": {"Ba1": {"Vzz_1e21_V_per_m2": 6.52, "asymmetry": 0.5, "Vzz_axis": "at 81° to its shortest bond (to Sn)", "isotope": "137Ba", "quadrupole_coupling_size_MHz": 37.2, "highest_NQR_line_MHz": 19.4}, "Ba2": {"Vzz_1e21_V_per_m2": 9.42, "asymmetry": 0.89, "Vzz_axis": "at 88° to its shortest bond (to Pd)", "isotope": "137Ba", "quadrupole_coupling_size_MHz": 53.8, "highest_NQR_line_MHz": 30.2}, "Pd": {"Vzz_1e21_V_per_m2": 7.18, "asymmetry": 0.8, "isotope": "105Pd", "quadrupole_coupling_size_MHz": 115, "highest_NQR_line_MHz": 31.3}, "Sn": {"Vzz_1e21_V_per_m2": 7.77, "asymmetry": 0.45}}}, "structure": {"cell": {"a": 10.591, "b": 15.698, "c": 7.806, "beta": 125.04}, "sites": [["Ba", "8f", 0.1209, 0.1831, 0.0953], ["Ba", "8f", 0.2181, 0.4497, 0.2812], ["Pd", "4e", 0, 0.0047, 0.25], ["Sn", "4e", 0, 0.634, 0.25]], "relaxed_in": "r²SCAN", "starting_structure": "a calculated one from the Alexandria database"}, "ground_state": {"method": "r²SCAN", "program": "our DFT code", "energy_above_hull_meV_per_atom": 86, "magnetic_order": "ferromagnetic", "kind_of_order_is_decided_in_this_method": false}, "notes_on_the_results": {"notes": ["At Pd and Sn, a coarser mesh of k-points may change the gradient by up to a quarter, or by 0.04 × 10²¹ V/m² where it is small.", "Where the asymmetry is near 1, Vzz's sign and axis say little.", "The remaining notes are on the crystal's structure and ground state.", "The magnetic order is undecided, since a rougher run with opposed spins, which are slight within the atomic spheres, ended near or below parallel spins and wasn't followed up. DFT often gives a metal weak moments that the real one lacks, so this one's may not be real."]}, "run_times": {"this_property": ["Our DFT code, r²SCAN single point with electric field gradients, 2 runs (12 atoms, spin-polarised): 76 s (168 k-points) and 85 s (360 k-points) on 16 vCPUs (AMD EPYC)."]}}